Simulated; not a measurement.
{"material": "amorphous Ta₀.₉Nb₀.₁O₂.₅ on 4H-SiC", "family": "amorphous insulators on GaN and silicon carbide", "design": {"channel": "4H-SiC", "host": "Ta", "guest": "Nb", "share": 0.1, "nitrogen": 0}, "what": "one periodic stack of amorphous Ta₀.₉Nb₀.₁O₂.₅ and 4H-SiC(0001), with two interfaces", "formula": "Nb3Ta23C120H24O77Si120", "method": "Quenched from the melt with the learned potential PET-MAD, and partly relaxed in r²SCAN with the channel's inner planes held. The barriers use this stack's line-up, HSE06 edges for the channel, and dielectric-dependent PBE0 edges for the vibrating glass. The channel is two mirrored halves, whose backs are capped with hydrogen and face each other across a gap.", "check_against_measurements": {"summary": "Barriers for holes were compared with 18 photoemission values from three groups, mostly of simple oxides on GaN. A change of insulator within one group's values was 0.63 eV off, against 1.03 eV for predicting no change, but among the metal oxides alone it was hardly better than predicting no change. Barriers for electrons failed the same check (1.6 eV off, no better than no change), and oxynitrides, the interface's own dipole and the other properties are unchecked.", "properties": {"barrier for holes": {"bar": "missed, with an error in a change of 0.63 eV, where 0.5 was allowed and predicting no change gives 1.03", "least_change_taken_as_resolved": "0.65 eV"}}, "failed": {"barrier for electrons": "an error in a change of 1.63 eV, against a bar of 0.50 and 1.60 for predicting no change"}}, "known_limit": "Against 12 measured cases on GaN and SiC, ten of this method's conduction edges were within about 0.8 eV, as often high as low. MgO's was about 3 eV too low, and that of an oxide of Al and Ti 1.5 eV too high. So a change in the barrier for electrons between insulators was no better than predicting none.", "caveats": ["By our own rule, a cell is partly crystallised if its cations' strongest Bragg peak is over half a perfect crystal's. Glassy ones have 0.15 to 0.4 of it, and some lie between.", "The hybrid's gaps of these glasses can miss those of real films by about 2 eV either way. Silica's is 9.9 eV against a measured 8.9 (Afanas'ev and Stesmans, 2000), and MgO's barriers on GaN are 2.3 eV for holes and 0.1 for electrons, against a measured 1.2 and 2.8 (Supardan and colleagues, 2019)."], "quench_ps": 13.8, "partly_crystallised": false, "strongest_bragg_peak_of_the_cations": 0.39, "barriers_ev": {"electrons": 0.882, "holes": 1.431}, "r2scan_gap_at_one_k_point_ev": 2.72, "largest_force_left_ev_angstrom": 0.486, "structure_from_learned_potential": {"lattice_angstrom": [[9.228, 5.328, 0.0], [-9.228, 5.328, 0.0], [0.0, 0.0, 44.798]], "sites_fractional": [["Si", 0.0037, 0.5022, 0.6111], ["Si", 0.1659, 0.8342, 0.6114], ["Si", 0.0019, 0.0054, 0.6116], ["Si", 0.1667, 0.3335, 0.6118], ["Si", 0.3335, 0.6671, 0.6109], ["Si", 0.3353, 0.167, 0.6108], ["Si", 0.503, 0.5038, 0.6122], ["Si", 0.6665, 0.8367, 0.611], ["Si", 0.5014, 0.0037, 0.6114], ["Si", 0.6685, 0.341, 0.6132], ["Si", 0.8363, 0.6701, 0.6131], ["Si", 0.8329, 0.1677, 0.6112], ["C", 0.1684, 0.6686, 0.5972], ["C", 0.3338, 0.9996, 0.5974], ["C", 0.169, 0.1693, 0.5976], ["C", 0.3343, 0.5002, 0.598], ["C", 0.4995, 0.8353, 0.5975], ["C", 0.5017, 0.3371, 0.5979], ["C", 0.6695, 0.67, 0.5983], ["C", 0.8334, 0.0015, 0.5974], ["C", 0.6677, 0.1721, 0.5982], ["C", 0.8362, 0.5037, 0.5984], ["C", 0.9999, 0.8365, 0.5982], ["C", 0.0005, 0.3337, 0.5976], ["Si", 0.167, 0.6671, 0.5553], ["Si", 0.3334, 0.9996, 0.5554], ["Si", 0.1671, 0.1673, 0.5555], ["Si", 0.3334, 0.4996, 0.5557], ["Si", 0.4996, 0.8337, 0.5554], ["Si", 0.5004, 0.3342, 0.5558], ["Si", 0.6675, 0.6672, 0.5558], ["Si", 0.8333, 1.0, 0.5554], ["Si", 0.6668, 0.1681, 0.5558], ["Si", 0.8336, 0.5005, 0.556], ["Si", 0.9995, 0.8337, 0.5558], ["Si", 0.9999, 0.3332, 0.5555], ["C", 0.1667, 0.5, 0.5416], ["C", 0.3333, 0.8333, 0.5416], ["C", 0.1667, 1.0, 0.5416], ["C", 0.3333, 0.3333, 0.5416], ["C", 0.5, 0.6667, 0.5416], ["C", 0.5, 0.1667, 0.5416], ["C", 0.6667, 0.5, 0.5416], ["C", 0.8333, 0.8333, 0.5416], ["C", 0.6667, 1.0, 0.5416], ["C", 0.8333, 0.3333, 0.5416], ["C", 0.0, 0.6667, 0.5416], ["C", 0.0, 0.1667, 0.5416], ["Si", 0.1667, 0.5, 0.4993], ["Si", 0.3333, 0.8333, 0.4993], ["Si", 0.1667, 1.0, 0.4993], ["Si", 0.3333, 0.3333, 0.4993], ["Si", 0.5, 0.6667, 0.4993], ["Si", 0.5, 0.1667, 0.4993], ["Si", 0.6667, 0.5, 0.4993], ["Si", 0.8333, 0.8333, 0.4993], ["Si", 0.6667, 1.0, 0.4993], ["Si", 0.8333, 0.3333, 0.4993], ["Si", 0.0, 0.6667, 0.4993], ["Si", 0.0, 0.1667, 0.4993], ["C", 0.1667, 0.6667, 0.4852], ["C", 0.3333, 0.0, 0.4852], ["C", 0.1667, 0.1667, 0.4852], ["C", 0.3333, 0.5, 0.4852], ["C", 0.5, 0.8333, 0.4852], ["C", 0.5, 0.3333, 0.4852], ["C", 0.6667, 0.6667, 0.4852], ["C", 0.8333, 0.0, 0.4852], ["C", 0.6667, 0.1667, 0.4852], ["C", 0.8333, 0.5, 0.4852], ["C", 0.0, 0.8333, 0.4852], ["C", 0.0, 0.3333, 0.4852], ["Si", 0.1667, 0.6667, 0.4431], ["Si", 0.3333, 0.0, 0.4431], ["Si", 0.1667, 0.1667, 0.4431], ["Si", 0.3333, 0.5, 0.4431], ["Si", 0.5, 0.8333, 0.4431], ["Si", 0.5, 0.3333, 0.4431], ["Si", 0.6667, 0.6667, 0.4431], ["Si", 0.8333, 0.0, 0.4431], ["Si", 0.6667, 0.1667, 0.4431], ["Si", 0.8333, 0.5, 0.4431], ["Si", 0.0, 0.8333, 0.4431], ["Si", 0.0, 0.3333, 0.4431], ["C", 1.0, 0.5, 0.4292], ["C", 0.1667, 0.8333, 0.4292], ["C", 0.0, 0.0, 0.4292], ["C", 0.1667, 0.3333, 0.4292], ["C", 0.3333, 0.6667, 0.4292], ["C", 0.3333, 0.1667, 0.4292], ["C", 0.5, 0.5, 0.4292], ["C", 0.6667, 0.8333, 0.4292], ["C", 0.5, 1.0, 0.4292], ["C", 0.6667, 0.3333, 0.4292], ["C", 0.8333, 0.6667, 0.4292], ["C", 0.8333, 0.1667, 0.4292], ["Si", 1.0, 0.5, 0.3869], ["Si", 0.1667, 0.8333, 0.3869], ["Si", 0.0, 0.0, 0.3869], ["Si", 0.1667, 0.3333, 0.3869], ["Si", 0.3333, 0.6667, 0.3869], ["Si", 0.3333, 0.1667, 0.3869], ["Si", 0.5, 0.5, 0.3869], ["Si", 0.6667, 0.8333, 0.3869], ["Si", 0.5, 1.0, 0.3869], ["Si", 0.6667, 0.3333, 0.3869], ["Si", 0.8333, 0.6667, 0.3869], ["Si", 0.8333, 0.1667, 0.3869], ["C", 0.1667, 0.6667, 0.3728], ["C", 0.3333, 0.0, 0.3728], ["C", 0.1667, 0.1667, 0.3728], ["C", 0.3333, 0.5, 0.3728], ["C", 0.5, 0.8333, 0.3728], ["C", 0.5, 0.3333, 0.3728], ["C", 0.6667, 0.6667, 0.3728], ["C", 0.8333, 0.0, 0.3728], ["C", 0.6667, 0.1667, 0.3728], ["C", 0.8333, 0.5, 0.3728], ["C", 0.0, 0.8333, 0.3728], ["C", 0.0, 0.3333, 0.3728], ["H", 0.1667, 0.6667, 0.3489], ["H", 0.3333, 0.0, 0.3489], ["H", 0.1667, 0.1667, 0.3489], ["H", 0.3333, 0.5, 0.3489], ["H", 0.5, 0.8333, 0.3489], ["H", 0.5, 0.3333, 0.3489], ["H", 0.6667, 0.6667, 0.3489], ["H", 0.8333, 0.0, 0.3489], ["H", 0.6667, 0.1667, 0.3489], ["H", 0.8333, 0.5, 0.3489], ["H", 0.0, 0.8333, 0.3489], ["H", 0.0, 0.3333, 0.3489], ["Si", 0.9989, 0.5041, 0.9999], ["Si", 0.1665, 0.8378, 0.9995], ["Si", 0.0023, 0.0059, 0.0009], ["Si", 0.1687, 0.3372, 0.0013], ["Si", 0.3356, 0.6711, 0.9982], ["Si", 0.3326, 0.1674, 0.0019], ["Si", 0.5044, 0.4995, 0.998], ["Si", 0.6613, 0.8331, 0.9981], ["Si", 0.498, 0.0012, 0.001], ["Si", 0.6662, 0.3356, 0.9999], ["Si", 0.8353, 0.6739, 0.0002], ["Si", 0.8341, 0.1753, 0.9974], ["C", 0.1677, 0.6703, 0.0127], ["C", 0.3321, 0.0008, 0.0149], ["C", 0.1671, 0.1698, 0.0153], ["C", 0.338, 0.5046, 0.0126], ["C", 0.4993, 0.8353, 0.0141], ["C", 0.5001, 0.3344, 0.0143], ["C", 0.6662, 0.6691, 0.013], ["C", 0.8315, 0.0036, 0.0116], ["C", 0.6669, 0.1689, 0.0135], ["C", 0.8325, 0.5045, 0.0139], ["C", 0.0014, 0.8381, 0.0144], ["C", 0.0006, 0.3373, 0.0137], ["Si", 0.1671, 0.6674, 0.0555], ["Si", 0.333, 0.9998, 0.0566], ["Si", 0.1666, 0.167, 0.0568], ["Si", 0.3348, 0.5013, 0.0555], ["Si", 0.4999, 0.8334, 0.056], ["Si", 0.5003, 0.3339, 0.0562], ["Si", 0.6662, 0.6669, 0.0556], ["Si", 0.8325, 0.0007, 0.0552], ["Si", 0.667, 0.167, 0.0559], ["Si", 0.8331, 0.5009, 0.056], ["Si", 0.0004, 0.834, 0.0563], ["Si", 0.9997, 0.3337, 0.0559], ["C", 0.1667, 0.5, 0.0701], ["C", 0.3333, 0.8333, 0.0701], ["C", 0.1667, 1.0, 0.0701], ["C", 0.3333, 0.3333, 0.0701], ["C", 0.5, 0.6667, 0.0701], ["C", 0.5, 0.1667, 0.0701], ["C", 0.6667, 0.5, 0.0701], ["C", 0.8333, 0.8333, 0.0701], ["C", 0.6667, 1.0, 0.0701], ["C", 0.8333, 0.3333, 0.0701], ["C", 0.0, 0.6667, 0.0701], ["C", 0.0, 0.1667, 0.0701], ["Si", 0.1667, 0.5, 0.1124], ["Si", 0.3333, 0.8333, 0.1124], ["Si", 0.1667, 1.0, 0.1124], ["Si", 0.3333, 0.3333, 0.1124], ["Si", 0.5, 0.6667, 0.1124], ["Si", 0.5, 0.1667, 0.1124], ["Si", 0.6667, 0.5, 0.1124], ["Si", 0.8333, 0.8333, 0.1124], ["Si", 0.6667, 1.0, 0.1124], ["Si", 0.8333, 0.3333, 0.1124], ["Si", 0.0, 0.6667, 0.1124], ["Si", 0.0, 0.1667, 0.1124], ["C", 0.1667, 0.6667, 0.1265], ["C", 0.3333, 0.0, 0.1265], ["C", 0.1667, 0.1667, 0.1265], ["C", 0.3333, 0.5, 0.1265], ["C", 0.5, 0.8333, 0.1265], ["C", 0.5, 0.3333, 0.1265], ["C", 0.6667, 0.6667, 0.1265], ["C", 0.8333, 0.0, 0.1265], ["C", 0.6667, 0.1667, 0.1265], ["C", 0.8333, 0.5, 0.1265], ["C", 0.0, 0.8333, 0.1265], ["C", 0.0, 0.3333, 0.1265], ["Si", 0.1667, 0.6667, 0.1686], ["Si", 0.3333, 0.0, 0.1686], ["Si", 0.1667, 0.1667, 0.1686], ["Si", 0.3333, 0.5, 0.1686], ["Si", 0.5, 0.8333, 0.1686], ["Si", 0.5, 0.3333, 0.1686], ["Si", 0.6667, 0.6667, 0.1686], ["Si", 0.8333, 0.0, 0.1686], ["Si", 0.6667, 0.1667, 0.1686], ["Si", 0.8333, 0.5, 0.1686], ["Si", 0.0, 0.8333, 0.1686], ["Si", 0.0, 0.3333, 0.1686], ["C", 1.0, 0.5, 0.1825], ["C", 0.1667, 0.8333, 0.1825], ["C", 0.0, 0.0, 0.1825], ["C", 0.1667, 0.3333, 0.1825], ["C", 0.3333, 0.6667, 0.1825], ["C", 0.3333, 0.1667, 0.1825], ["C", 0.5, 0.5, 0.1825], ["C", 0.6667, 0.8333, 0.1825], ["C", 0.5, 1.0, 0.1825], ["C", 0.6667, 0.3333, 0.1825], ["C", 0.8333, 0.6667, 0.1825], ["C", 0.8333, 0.1667, 0.1825], ["Si", 1.0, 0.5, 0.2248], ["Si", 0.1667, 0.8333, 0.2248], ["Si", 0.0, 0.0, 0.2248], ["Si", 0.1667, 0.3333, 0.2248], ["Si", 0.3333, 0.6667, 0.2248], ["Si", 0.3333, 0.1667, 0.2248], ["Si", 0.5, 0.5, 0.2248], ["Si", 0.6667, 0.8333, 0.2248], ["Si", 0.5, 1.0, 0.2248], ["Si", 0.6667, 0.3333, 0.2248], ["Si", 0.8333, 0.6667, 0.2248], ["Si", 0.8333, 0.1667, 0.2248], ["C", 0.1667, 0.6667, 0.2389], ["C", 0.3333, 0.0, 0.2389], ["C", 0.1667, 0.1667, 0.2389], ["C", 0.3333, 0.5, 0.2389], ["C", 0.5, 0.8333, 0.2389], ["C", 0.5, 0.3333, 0.2389], ["C", 0.6667, 0.6667, 0.2389], ["C", 0.8333, 0.0, 0.2389], ["C", 0.6667, 0.1667, 0.2389], ["C", 0.8333, 0.5, 0.2389], ["C", 0.0, 0.8333, 0.2389], ["C", 0.0, 0.3333, 0.2389], ["H", 0.1667, 0.6667, 0.2628], ["H", 0.3333, 0.0, 0.2628], ["H", 0.1667, 0.1667, 0.2628], ["H", 0.3333, 0.5, 0.2628], ["H", 0.5, 0.8333, 0.2628], ["H", 0.5, 0.3333, 0.2628], ["H", 0.6667, 0.6667, 0.2628], ["H", 0.8333, 0.0, 0.2628], ["H", 0.6667, 0.1667, 0.2628], ["H", 0.8333, 0.5, 0.2628], ["H", 0.0, 0.8333, 0.2628], ["H", 0.0, 0.3333, 0.2628], ["O", 0.646, 0.4772, 0.7338], ["O", 0.777, 0.194, 0.8061], ["Ta", 0.8443, 0.3933, 0.8171], ["O", 0.4646, 0.8529, 0.8425], ["O", 0.4969, 0.0678, 0.8149], ["O", 0.8313, 0.2281, 0.8988], ["Ta", 0.0624, 0.3587, 0.8765], ["O", 0.1657, 0.8554, 0.9626], ["O", 0.6692, 0.3383, 0.9635], ["O", 0.0673, 0.0529, 0.7597], ["Ta", 0.6805, 0.0221, 0.6781], ["O", 0.8281, 0.1536, 0.6477], ["O", 0.7824, 0.9215, 0.8054], ["O", 0.8369, 0.2038, 0.9613], ["Ta", 0.8669, 0.3637, 0.9333], ["Ta", 0.5032, 0.675, 0.6772], ["O", 0.5343, 0.846, 0.7861], ["O", 0.0439, 0.2005, 0.9116], ["O", 0.6544, 0.9624, 0.9136], ["O", 0.3342, 0.5404, 0.6969], ["O", 0.2593, 0.446, 0.8723], ["Ta", 0.5201, 0.2494, 0.8356], ["O", 0.8511, 0.7059, 0.9637], ["Ta", 0.0181, 0.7242, 0.6802], ["O", 0.847, 0.0406, 0.6973], ["O", 0.3945, 0.5826, 0.8258], ["Nb", 0.9717, 0.8455, 0.9349], ["O", 0.6187, 0.3528, 0.7978], ["O", 0.8557, 0.5429, 0.6967], ["O", 0.0305, 0.8654, 0.7025], ["Ta", 0.477, 0.5503, 0.8667], ["O", 0.1734, 0.3252, 0.9651], ["O", 0.1508, 0.8243, 0.6474], ["O", 0.6372, 0.8202, 0.962], ["O", 0.6538, 0.6901, 0.8488], ["O", 0.5364, 0.8459, 0.6966], ["O", 0.3762, 0.228, 0.7561], ["O", 0.1656, 0.759, 0.8626], ["O", 0.009, 0.0294, 0.6477], ["O", 0.5194, 0.5254, 0.6489], ["Ta", 0.6723, 0.4956, 0.6845], ["O", 0.9821, 0.5003, 0.9638], ["O", 0.3315, 0.0228, 0.7035], ["O", 0.0391, 0.4656, 0.9092], ["O", 0.8487, 0.5722, 0.8374], ["O", 0.9508, 0.8521, 0.8487], ["Ta", 0.5579, 0.383, 0.9292], ["O", 0.9443, 0.5152, 0.7852], ["O", 0.7194, 0.9962, 0.8557], ["O", 0.2302, 0.6486, 0.7806], ["O", 0.1421, 0.6559, 0.6974], ["O", 0.9825, 0.1727, 0.8598], ["O", 0.6508, 0.6573, 0.6954], ["Ta", 0.7881, 0.756, 0.8145], ["Ta", 0.9726, 0.7096, 0.8651], ["O", 0.6401, 0.6158, 0.7902], ["O", 0.0251, 0.5099, 0.6473], ["O", 0.4728, 0.6726, 0.9008], ["Nb", 0.4602, 0.1439, 0.6783], ["O", 0.1715, 0.8604, 0.7493], ["O", 0.4559, 0.3798, 0.8444], ["Ta", 0.1795, 0.1972, 0.9366], ["O", 0.1681, 0.1618, 0.7036], ["Ta", 0.4945, 0.7991, 0.9308], ["O", 0.3262, 0.1595, 0.9652], ["O", 0.3697, 0.0907, 0.8601], ["O", 0.7516, 0.4265, 0.9146], ["O", 0.663, 0.3573, 0.6496], ["O", 0.6382, 0.1505, 0.696], ["O", 0.1701, 0.0078, 0.9191], ["Ta", 0.4009, 0.645, 0.7882], ["O", 0.4044, 0.5051, 0.7621], ["O", 0.6931, 0.3053, 0.8521], ["O", 0.1555, 0.3316, 0.6488], ["O", 0.9528, 0.7054, 0.9067], ["O", 0.3488, 0.6833, 0.9619], ["O", 0.3417, 0.1545, 0.6466], ["O", 0.0188, 0.0167, 0.9639], ["Ta", 0.3339, 0.9155, 0.8426], ["O", 0.5237, 0.486, 0.9618], ["O", 0.485, 0.1791, 0.9184], ["O", 0.334, 0.6526, 0.6478], ["Ta", 0.0968, 0.731, 0.7801], ["O", 0.2121, 0.8653, 0.8093], ["O", 0.0326, 0.3338, 0.6965], ["Ta", 0.6475, 0.9917, 0.8171], ["Ta", 0.0318, 0.1617, 0.6797], ["O", 0.9405, 0.7615, 0.7901], ["O", 0.348, 0.3161, 0.9177], ["Ta", 0.8305, 0.0531, 0.8909], ["O", 0.5812, 0.5029, 0.8959], ["O", 0.5145, 0.0163, 0.6482], ["O", 0.4979, 0.3219, 0.6938], ["O", 0.4777, 0.9916, 0.9644], ["O", 0.9987, 0.4286, 0.8427], ["O", 0.3651, 0.8683, 0.9135], ["O", 0.6495, 0.8415, 0.6477], ["Nb", 0.2029, 0.0605, 0.7384], ["Ta", 0.5336, 0.4247, 0.7661], ["O", 0.8752, 0.9093, 0.9106], ["Ta", 0.3459, 0.0047, 0.9356], ["Ta", 0.1567, 0.5086, 0.6783], ["O", 0.8412, 0.6663, 0.6501]]}, "structure_after_r2scan": {"lattice_angstrom": [[9.228, 5.328, 0.0], [-9.228, 5.328, 0.0], [0.0, 0.0, 44.798]], "sites_fractional": [["Si", 0.0025, 0.4996, 0.6113], ["Si", 0.1647, 0.8312, 0.6117], ["Si", 0.001, 0.0023, 0.6118], ["Si", 0.1659, 0.3307, 0.6119], ["Si", 0.333, 0.6643, 0.6112], ["Si", 0.3341, 0.1638, 0.6113], ["Si", 0.5022, 0.5006, 0.6118], ["Si", 0.6658, 0.8335, 0.6111], ["Si", 0.5002, 0.0003, 0.6115], ["Si", 0.6672, 0.3366, 0.6122], ["Si", 0.8354, 0.6671, 0.6127], ["Si", 0.832, 0.1647, 0.6113], ["C", 0.168, 0.6664, 0.5975], ["C", 0.3327, 0.9968, 0.5977], ["C", 0.1683, 0.1668, 0.5979], ["C", 0.3336, 0.4979, 0.5981], ["C", 0.499, 0.8327, 0.5977], ["C", 0.5, 0.3336, 0.5979], ["C", 0.6687, 0.6674, 0.5982], ["C", 0.8328, 0.9989, 0.5975], ["C", 0.6668, 0.1685, 0.5982], ["C", 0.8355, 0.501, 0.5982], ["C", 0.9994, 0.8342, 0.5983], ["C", 0.9996, 0.3314, 0.5979], ["Si", 0.1671, 0.6668, 0.5555], ["Si", 0.3331, 0.999, 0.5556], ["Si", 0.1671, 0.1669, 0.5557], ["Si", 0.3332, 0.4991, 0.5557], ["Si", 0.4994, 0.8332, 0.5555], ["Si", 0.4998, 0.3334, 0.5557], ["Si", 0.6674, 0.6669, 0.5558], ["Si", 0.8332, 0.9994, 0.5555], ["Si", 0.6667, 0.1673, 0.5558], ["Si", 0.8337, 0.5001, 0.5559], ["Si", 0.9995, 0.8334, 0.5559], ["Si", 0.9997, 0.3328, 0.5556], ["C", 0.1667, 0.5, 0.5416], ["C", 0.3333, 0.8333, 0.5416], ["C", 0.1667, 1.0, 0.5416], ["C", 0.3333, 0.3333, 0.5416], ["C", 0.5, 0.6667, 0.5416], ["C", 0.5, 0.1667, 0.5416], ["C", 0.6667, 0.5, 0.5416], ["C", 0.8333, 0.8333, 0.5416], ["C", 0.6667, 1.0, 0.5416], ["C", 0.8333, 0.3333, 0.5416], ["C", 0.0, 0.6667, 0.5416], ["C", 0.0, 0.1667, 0.5416], ["Si", 0.1667, 0.5, 0.4993], ["Si", 0.3333, 0.8333, 0.4993], ["Si", 0.1667, 1.0, 0.4993], ["Si", 0.3333, 0.3333, 0.4993], ["Si", 0.5, 0.6667, 0.4993], ["Si", 0.5, 0.1667, 0.4993], ["Si", 0.6667, 0.5, 0.4993], ["Si", 0.8333, 0.8333, 0.4993], ["Si", 0.6667, 1.0, 0.4993], ["Si", 0.8333, 0.3333, 0.4993], ["Si", 0.0, 0.6667, 0.4993], ["Si", 0.0, 0.1667, 0.4993], ["C", 0.1667, 0.6667, 0.4852], ["C", 0.3333, 0.0, 0.4852], ["C", 0.1667, 0.1667, 0.4852], ["C", 0.3333, 0.5, 0.4852], ["C", 0.5, 0.8333, 0.4852], ["C", 0.5, 0.3333, 0.4852], ["C", 0.6667, 0.6667, 0.4852], ["C", 0.8333, 0.0, 0.4852], ["C", 0.6667, 0.1667, 0.4852], ["C", 0.8333, 0.5, 0.4852], ["C", 0.0, 0.8333, 0.4852], ["C", 0.0, 0.3333, 0.4852], ["Si", 0.1667, 0.6667, 0.4431], ["Si", 0.3333, 0.0, 0.4431], ["Si", 0.1667, 0.1667, 0.4431], ["Si", 0.3333, 0.5, 0.4431], ["Si", 0.5, 0.8333, 0.4431], ["Si", 0.5, 0.3333, 0.4431], ["Si", 0.6667, 0.6667, 0.4431], ["Si", 0.8333, 0.0, 0.4431], ["Si", 0.6667, 0.1667, 0.4431], ["Si", 0.8333, 0.5, 0.4431], ["Si", 0.0, 0.8333, 0.4431], ["Si", 0.0, 0.3333, 0.4431], ["C", 1.0, 0.5, 0.4292], ["C", 0.1667, 0.8333, 0.4292], ["C", 0.0, 0.0, 0.4292], ["C", 0.1667, 0.3333, 0.4292], ["C", 0.3333, 0.6667, 0.4292], ["C", 0.3333, 0.1667, 0.4292], ["C", 0.5, 0.5, 0.4292], ["C", 0.6667, 0.8333, 0.4292], ["C", 0.5, 1.0, 0.4292], ["C", 0.6667, 0.3333, 0.4292], ["C", 0.8333, 0.6667, 0.4292], ["C", 0.8333, 0.1667, 0.4292], ["Si", 1.0, 0.5, 0.3869], ["Si", 0.1667, 0.8333, 0.3869], ["Si", 0.0, 0.0, 0.3869], ["Si", 0.1667, 0.3333, 0.3869], ["Si", 0.3333, 0.6667, 0.3869], ["Si", 0.3333, 0.1667, 0.3869], ["Si", 0.5, 0.5, 0.3869], ["Si", 0.6667, 0.8333, 0.3869], ["Si", 0.5, 1.0, 0.3869], ["Si", 0.6667, 0.3333, 0.3869], ["Si", 0.8333, 0.6667, 0.3869], ["Si", 0.8333, 0.1667, 0.3869], ["C", 0.1667, 0.6667, 0.3728], ["C", 0.3333, 0.0, 0.3728], ["C", 0.1667, 0.1667, 0.3728], ["C", 0.3333, 0.5, 0.3728], ["C", 0.5, 0.8333, 0.3728], ["C", 0.5, 0.3333, 0.3728], ["C", 0.6667, 0.6667, 0.3728], ["C", 0.8333, 0.0, 0.3728], ["C", 0.6667, 0.1667, 0.3728], ["C", 0.8333, 0.5, 0.3728], ["C", 0.0, 0.8333, 0.3728], ["C", 0.0, 0.3333, 0.3728], ["H", 0.1667, 0.6667, 0.3489], ["H", 0.3333, 0.0, 0.3489], ["H", 0.1667, 0.1667, 0.3489], ["H", 0.3333, 0.5, 0.3489], ["H", 0.5, 0.8333, 0.3489], ["H", 0.5, 0.3333, 0.3489], ["H", 0.6667, 0.6667, 0.3489], ["H", 0.8333, 0.0, 0.3489], ["H", 0.6667, 0.1667, 0.3489], ["H", 0.8333, 0.5, 0.3489], ["H", 0.0, 0.8333, 0.3489], ["H", 0.0, 0.3333, 0.3489], ["Si", 0.9988, 0.5002, 0.0003], ["Si", 0.166, 0.8358, 0.9999], ["Si", 0.0019, 0.0035, 0.0007], ["Si", 0.1683, 0.3339, 0.0013], ["Si", 0.333, 0.6678, 0.9991], ["Si", 0.3327, 0.1655, 0.0015], ["Si", 0.5044, 0.4972, 0.9983], ["Si", 0.6584, 0.8275, 0.9983], ["Si", 0.4963, 0.9987, 0.0011], ["Si", 0.6678, 0.3344, 0.9995], ["Si", 0.8353, 0.6721, 0.0007], ["Si", 0.8329, 0.1704, 0.9987], ["C", 0.1659, 0.6676, 0.013], ["C", 0.3316, 0.9994, 0.0149], ["C", 0.1674, 0.1677, 0.0152], ["C", 0.3373, 0.5018, 0.0127], ["C", 0.4981, 0.8335, 0.0142], ["C", 0.501, 0.3321, 0.0138], ["C", 0.6659, 0.666, 0.0134], ["C", 0.8301, 0.9993, 0.0116], ["C", 0.6656, 0.1669, 0.0134], ["C", 0.8327, 0.5022, 0.0137], ["C", 0.0014, 0.8365, 0.0146], ["C", 0.0007, 0.3342, 0.014], ["Si", 0.1666, 0.6669, 0.0557], ["Si", 0.3327, 0.9995, 0.0566], ["Si", 0.1667, 0.1666, 0.0567], ["Si", 0.3347, 0.5006, 0.0555], ["Si", 0.4997, 0.8332, 0.0561], ["Si", 0.5005, 0.3333, 0.0561], ["Si", 0.666, 0.6663, 0.0558], ["Si", 0.8322, 0.9996, 0.0552], ["Si", 0.6664, 0.1667, 0.0559], ["Si", 0.8328, 0.5003, 0.056], ["Si", 0.0005, 0.8339, 0.0564], ["Si", 1.0, 0.3333, 0.0561], ["C", 0.1667, 0.5, 0.0701], ["C", 0.3333, 0.8333, 0.0701], ["C", 0.1667, 1.0, 0.0701], ["C", 0.3333, 0.3333, 0.0701], ["C", 0.5, 0.6667, 0.0701], ["C", 0.5, 0.1667, 0.0701], ["C", 0.6667, 0.5, 0.0701], ["C", 0.8333, 0.8333, 0.0701], ["C", 0.6667, 1.0, 0.0701], ["C", 0.8333, 0.3333, 0.0701], ["C", 0.0, 0.6667, 0.0701], ["C", 0.0, 0.1667, 0.0701], ["Si", 0.1667, 0.5, 0.1124], ["Si", 0.3333, 0.8333, 0.1124], ["Si", 0.1667, 1.0, 0.1124], ["Si", 0.3333, 0.3333, 0.1124], ["Si", 0.5, 0.6667, 0.1124], ["Si", 0.5, 0.1667, 0.1124], ["Si", 0.6667, 0.5, 0.1124], ["Si", 0.8333, 0.8333, 0.1124], ["Si", 0.6667, 1.0, 0.1124], ["Si", 0.8333, 0.3333, 0.1124], ["Si", 0.0, 0.6667, 0.1124], ["Si", 0.0, 0.1667, 0.1124], ["C", 0.1667, 0.6667, 0.1265], ["C", 0.3333, 0.0, 0.1265], ["C", 0.1667, 0.1667, 0.1265], ["C", 0.3333, 0.5, 0.1265], ["C", 0.5, 0.8333, 0.1265], ["C", 0.5, 0.3333, 0.1265], ["C", 0.6667, 0.6667, 0.1265], ["C", 0.8333, 0.0, 0.1265], ["C", 0.6667, 0.1667, 0.1265], ["C", 0.8333, 0.5, 0.1265], ["C", 0.0, 0.8333, 0.1265], ["C", 0.0, 0.3333, 0.1265], ["Si", 0.1667, 0.6667, 0.1686], ["Si", 0.3333, 0.0, 0.1686], ["Si", 0.1667, 0.1667, 0.1686], ["Si", 0.3333, 0.5, 0.1686], ["Si", 0.5, 0.8333, 0.1686], ["Si", 0.5, 0.3333, 0.1686], ["Si", 0.6667, 0.6667, 0.1686], ["Si", 0.8333, 0.0, 0.1686], ["Si", 0.6667, 0.1667, 0.1686], ["Si", 0.8333, 0.5, 0.1686], ["Si", 0.0, 0.8333, 0.1686], ["Si", 0.0, 0.3333, 0.1686], ["C", 1.0, 0.5, 0.1825], ["C", 0.1667, 0.8333, 0.1825], ["C", 0.0, 0.0, 0.1825], ["C", 0.1667, 0.3333, 0.1825], ["C", 0.3333, 0.6667, 0.1825], ["C", 0.3333, 0.1667, 0.1825], ["C", 0.5, 0.5, 0.1825], ["C", 0.6667, 0.8333, 0.1825], ["C", 0.5, 1.0, 0.1825], ["C", 0.6667, 0.3333, 0.1825], ["C", 0.8333, 0.6667, 0.1825], ["C", 0.8333, 0.1667, 0.1825], ["Si", 1.0, 0.5, 0.2248], ["Si", 0.1667, 0.8333, 0.2248], ["Si", 0.0, 0.0, 0.2248], ["Si", 0.1667, 0.3333, 0.2248], ["Si", 0.3333, 0.6667, 0.2248], ["Si", 0.3333, 0.1667, 0.2248], ["Si", 0.5, 0.5, 0.2248], ["Si", 0.6667, 0.8333, 0.2248], ["Si", 0.5, 1.0, 0.2248], ["Si", 0.6667, 0.3333, 0.2248], ["Si", 0.8333, 0.6667, 0.2248], ["Si", 0.8333, 0.1667, 0.2248], ["C", 0.1667, 0.6667, 0.2389], ["C", 0.3333, 0.0, 0.2389], ["C", 0.1667, 0.1667, 0.2389], ["C", 0.3333, 0.5, 0.2389], ["C", 0.5, 0.8333, 0.2389], ["C", 0.5, 0.3333, 0.2389], ["C", 0.6667, 0.6667, 0.2389], ["C", 0.8333, 0.0, 0.2389], ["C", 0.6667, 0.1667, 0.2389], ["C", 0.8333, 0.5, 0.2389], ["C", 0.0, 0.8333, 0.2389], ["C", 0.0, 0.3333, 0.2389], ["H", 0.1667, 0.6667, 0.2628], ["H", 0.3333, 0.0, 0.2628], ["H", 0.1667, 0.1667, 0.2628], ["H", 0.3333, 0.5, 0.2628], ["H", 0.5, 0.8333, 0.2628], ["H", 0.5, 0.3333, 0.2628], ["H", 0.6667, 0.6667, 0.2628], ["H", 0.8333, 0.0, 0.2628], ["H", 0.6667, 0.1667, 0.2628], ["H", 0.8333, 0.5, 0.2628], ["H", 0.0, 0.8333, 0.2628], ["H", 0.0, 0.3333, 0.2628], ["O", 0.6308, 0.4305, 0.7395], ["O", 0.734, 0.1299, 0.812], ["Ta", 0.7808, 0.332, 0.8183], ["O", 0.429, 0.7815, 0.8482], ["O", 0.454, 0.9944, 0.8218], ["O", 0.8214, 0.2073, 0.9031], ["Ta", 0.027, 0.3301, 0.8782], ["O", 0.1663, 0.8529, 0.9629], ["O", 0.6781, 0.3399, 0.9619], ["O", 0.0432, 0.0104, 0.7606], ["Ta", 0.6789, 0.0156, 0.6778], ["O", 0.8257, 0.1496, 0.6479], ["O", 0.7493, 0.8532, 0.8125], ["O", 0.8338, 0.195, 0.9626], ["Ta", 0.8561, 0.3517, 0.9353], ["Ta", 0.5028, 0.6682, 0.6776], ["O", 0.4985, 0.7803, 0.7909], ["O", 0.0371, 0.1877, 0.9121], ["O", 0.6417, 0.944, 0.9169], ["O", 0.3325, 0.5347, 0.6973], ["O", 0.2244, 0.4233, 0.8741], ["Ta", 0.4659, 0.1708, 0.8411], ["O", 0.8509, 0.7002, 0.9643], ["Ta", 0.0135, 0.7096, 0.6799], ["O", 0.8439, 0.0336, 0.6976], ["O", 0.3464, 0.5046, 0.8252], ["Nb", 0.9773, 0.8332, 0.9351], ["O", 0.5742, 0.2774, 0.8027], ["O", 0.8458, 0.5323, 0.6968], ["O", 0.0286, 0.8466, 0.7044], ["Ta", 0.4355, 0.494, 0.8689], ["O", 0.1732, 0.3208, 0.965], ["O", 0.1469, 0.8178, 0.6479], ["O", 0.6233, 0.798, 0.9629], ["O", 0.5968, 0.6372, 0.8499], ["O", 0.5379, 0.8386, 0.6971], ["O", 0.3494, 0.1749, 0.7578], ["O", 0.1151, 0.6741, 0.8659], ["O", 0.0065, 0.0217, 0.6481], ["O", 0.5194, 0.5189, 0.6487], ["Ta", 0.6662, 0.4828, 0.6817], ["O", 0.983, 0.4896, 0.9641], ["O", 0.3253, 0.0041, 0.7035], ["O", 0.0147, 0.4611, 0.9079], ["O", 0.7686, 0.4905, 0.8394], ["O", 0.8911, 0.7301, 0.8581], ["Ta", 0.5526, 0.3774, 0.9288], ["O", 0.9023, 0.4537, 0.7892], ["O", 0.6898, 0.9419, 0.8609], ["O", 0.189, 0.5803, 0.7793], ["O", 0.1354, 0.6426, 0.6978], ["O", 0.9481, 0.1466, 0.8608], ["O", 0.6399, 0.6365, 0.6971], ["Ta", 0.7576, 0.6841, 0.8216], ["Ta", 0.912, 0.579, 0.874], ["O", 0.615, 0.5453, 0.7957], ["O", 0.0209, 0.5067, 0.6478], ["O", 0.4484, 0.6346, 0.9041], ["Nb", 0.4529, 0.1304, 0.6789], ["O", 0.1444, 0.8171, 0.7538], ["O", 0.4166, 0.3168, 0.8522], ["Ta", 0.1766, 0.1901, 0.9368], ["O", 0.1519, 0.1359, 0.7054], ["Ta", 0.4789, 0.772, 0.9314], ["O", 0.3293, 0.1597, 0.9647], ["O", 0.3157, 0.0123, 0.8652], ["O", 0.761, 0.432, 0.9105], ["O", 0.6621, 0.3492, 0.6487], ["O", 0.6329, 0.14, 0.6964], ["O", 0.1722, 0.0063, 0.9198], ["Ta", 0.361, 0.5817, 0.7889], ["O", 0.3856, 0.4562, 0.7624], ["O", 0.6352, 0.2252, 0.8578], ["O", 0.1555, 0.3279, 0.6492], ["O", 0.9737, 0.6972, 0.9108], ["O", 0.3356, 0.6738, 0.9628], ["O", 0.3388, 0.1491, 0.6472], ["O", 0.0216, 0.0151, 0.964], ["Ta", 0.2892, 0.8336, 0.8496], ["O", 0.5233, 0.4799, 0.9619], ["O", 0.4862, 0.1744, 0.9182], ["O", 0.3339, 0.6478, 0.6482], ["Ta", 0.0659, 0.6742, 0.7826], ["O", 0.1861, 0.7855, 0.8132], ["O", 0.0341, 0.3268, 0.6972], ["Ta", 0.6137, 0.925, 0.8222], ["Ta", 0.03, 0.1527, 0.6803], ["O", 0.9164, 0.7077, 0.7958], ["O", 0.346, 0.3157, 0.9168], ["Ta", 0.8126, 0.0235, 0.8937], ["O", 0.5831, 0.4955, 0.8965], ["O", 0.511, 0.0087, 0.6485], ["O", 0.4977, 0.3126, 0.694], ["O", 0.4726, 0.9888, 0.9645], ["O", 0.933, 0.4008, 0.8507], ["O", 0.3551, 0.8511, 0.9132], ["O", 0.6494, 0.8345, 0.6481], ["Nb", 0.1752, 0.0119, 0.7393], ["Ta", 0.5076, 0.3709, 0.7693], ["O", 0.8718, 0.8932, 0.9114], ["Ta", 0.3449, 0.9961, 0.9346], ["Ta", 0.1552, 0.4988, 0.678], ["O", 0.8381, 0.6602, 0.6499]]}, "definitions": "The barrier for holes is the channel's valence edge less the insulator's, and that for electrons is the insulator's conduction edge less the channel's. By our own rule, the glass's valence edge passes over one filled level for every 20 anions, which in oxides usually puts it 0.2 to 0.7 eV under the highest, and with nitrogen can put it further. Its conduction edge passes over up to as many empty levels that are spread over fewer than ten atoms.", "run_times": ["r²SCAN and HSE06 on the channel's crystal (8 atoms): 8 s on 16 vCPUs (Intel Xeon).", "melt, quench and vibrations of the glass with PET-MAD, 6 runs (98 atoms): 965 to 2,458 s each on 4 vCPUs (AMD EPYC, Intel Xeon).", "r²SCAN relaxation of the glass in the DFT code, 6 runs (98 atoms): 195 to 579 s each on 16 vCPUs (AMD EPYC, Intel Xeon).", "levels of the glass in the DFT code, once with HSE06 and twice with dielectric-dependent PBE0, 6 runs (98 atoms): 255 to 442 s each on 16 vCPUs (AMD EPYC, Intel Xeon).", "melt and quench of the insulator on the channel with PET-MAD, 10 runs (271 atoms): 1,067 to 1,837 s each on 16 vCPUs (AMD EPYC).", "r²SCAN relaxation of the stack in the DFT code, 10 runs (367 atoms): 214 to 803 s each on 16 vCPUs (AMD EPYC, Intel Xeon)."]}